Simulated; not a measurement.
{"material": "MgS₀.₈₁₂₅Se₀.₁₈₇₅/Ge₀.₉₀₆₂₅Sn₀.₀₉₃₇₅ on Ge(110)", "family": "junctions between semiconductors of different families", "design": {"substrate": "Ge", "face": "110", "first": "MgS0.8125Se0.1875", "second": "Ge0.90625Sn0.09375"}, "junction": "MgS₀.₈₁₂₅Se₀.₁₈₇₅/Ge₀.₉₀₆₂₅Sn₀.₀₉₃₇₅ on Ge(110)", "substrate": "Ge", "face": "110", "method": "VASP. Each layer is strained to the substrate's lattice and relaxed in r²SCAN+rVV10. Its band edges are HSE06's, plus the shift that spin–orbit coupling gives the valence edge in r²SCAN. A superlattice of the two, relaxed in r²SCAN, lines them up. An alloy's conduction edge is the centre of its lowest unfolded valley. Its valence edge comes from the centre of its cell's three top levels, split again by the standard three-band formula, with its parents' calculated splitting under this strain and the cell's own strength of spin–orbit coupling.", "check_against_measurements": {"summary": "Against 14 measured junctions between families, the barrier for holes missed by 0.38 eV on average and by up to 0.75. Ten have germanium or its tin alloy as one side, six of them from one laboratory, and all ten steps came out too large in size. Only two join a III–V to a II–VI, and both came out about 0.2 eV too small. The other two, with silicon and copper chloride, came out 0.6 eV too small, and silicon-rich layers were left out of these rules after that was seen. Ten were measured on (001), where the offset depends on the interface's make-up, and all were calculated on (110). Barriers for electrons missed by 0.34 on average, their changes were no better than predicting none, and the gaps weren't scored.", "properties": {"barrier for holes": {"bar": "missed, with values 0.38 eV off on average against a bar of 0.34, though its error in a change is 0.17 where predicting no change has 0.49", "least_change_taken_as_resolved": "0.65 eV"}}, "failed": {"barrier for electrons": "an error in a change of 0.34 eV, against a bar of 0.17 and 0.33 for predicting no change"}}, "limits": "The atoms are at rest and the interfaces abrupt. Each layer is taken as coherent and uniform, whether or not it could be grown so. This method's gaps are mostly too small, by up to about 0.3 eV in cubic III–V compounds, 0.5 in cubic II–VI ones and 0.9 in ZnO, so it can close a narrow gap that is really open. Real interfaces between families mix and dope each other, which is left out. Against the centre of the top levels in cells of 256 atoms, in r²SCAN without spin–orbit coupling, an alloy's valence edge was mostly within 0.04 eV, but up to 0.12 too low in alloys of very unlike anions, whose highest, partly localised level lay up to 0.18 above it. The small cell also mixes the valleys, so the conduction edge can lie 0.3 eV above the cell's lowest level, and is then uncertain by about 0.1.", "definition": "A barrier is the step in energy that a carrier meets in passing from the first layer into the second, as the mean of the superlattice's two interfaces. For electrons it is the second layer's conduction edge less the first's, and for holes the first layer's valence edge less the second's.", "barriers_eV": {"HSE06": {"electrons": -0.597, "holes": -3.111}, "HSE06 with spin–orbit coupling": {"electrons": -0.597, "holes": -3.155}}, "alignment_as_calculated": "of type I, with both carriers in the second layer, though its smaller barrier is near enough to zero for the method's error to change the type", "first_layer": {"material": "MgS0.8125Se0.1875", "cell": "one special quasirandom structure of 32 atoms", "unstrained_a_by_Vegards_law_A": 5.701, "mean_strain_in_plane_percent": -0.89, "strain_along_growth_axis_percent": 1.04, "mean_tensile_stress_in_plane_GPa": -0.7, "mean_bond_lengths_A": {"Mg–S": 2.446, "Mg–Se": 2.538}, "band_gap_eV": {"HSE06": 4.178, "HSE06 with spin–orbit coupling": 4.116}, "HSE06_valleys_above_conduction_edge_eV": {"Γ": [0.0], "X": [0.37, 0.37, 0.34], "Δ": [0.56, 0.56, 0.55], "L": [1.77, 1.77, 1.67, 1.67]}, "splitting_of_top_two_valence_bands_from_its_parents_under_this_strain_eV": 0.06, "small_cells_own_highest_level_above_the_valence_edge_eV": 0.139, "structure_before_relaxing": {"cell_A": [[7.99, 0.0, 0.0], [0.0, 11.3, 0.0], [0.0, 0.0, 8.106]], "symbols": ["Mg", "S", "Mg", "S", "Mg", "S", "Mg", "S", "Mg", "S", "Mg", "S", "Mg", "S", "Mg", "Se", "Mg", "S", "Mg", "S", "Mg", "S", "Mg", "Se", "Mg", "S", "Mg", "S", "Mg", "S", "Mg", "Se"], "positions_A": [[0.0, 0.0, 1.013], [0.0, 1.412, 3.04], [1.998, 2.825, 3.04], [1.998, 4.238, 1.013], [0.0, 0.0, 5.066], [0.0, 1.412, 7.093], [1.998, 2.825, 7.093], [1.998, 4.238, 5.066], [0.0, 5.65, 1.013], [0.0, 7.062, 3.04], [1.998, 8.475, 3.04], [1.998, 9.888, 1.013], [0.0, 5.65, 5.066], [0.0, 7.062, 7.093], [1.998, 8.475, 7.093], [1.998, 9.888, 5.066], [3.995, 0.0, 1.013], [3.995, 1.412, 3.04], [5.993, 2.825, 3.04], [5.993, 4.238, 1.013], [3.995, 0.0, 5.066], [3.995, 1.412, 7.093], [5.993, 2.825, 7.093], [5.993, 4.238, 5.066], [3.995, 5.65, 1.013], [3.995, 7.062, 3.04], [5.993, 8.475, 3.04], [5.993, 9.888, 1.013], [3.995, 5.65, 5.066], [3.995, 7.062, 7.093], [5.993, 8.475, 7.093], [5.993, 9.888, 5.066]]}, "structure_after_relaxing": {"cell_A": [[7.99, 0.0, 0.0], [0.0, 11.3, 0.0], [0.0, 0.0, 8.146]], "symbols": ["Mg", "S", "Mg", "S", "Mg", "S", "Mg", "S", "Mg", "S", "Mg", "S", "Mg", "S", "Mg", "Se", "Mg", "S", "Mg", "S", "Mg", "S", "Mg", "Se", "Mg", "S", "Mg", "S", "Mg", "S", "Mg", "Se"], "positions_A": [[0.004, -0.024, 1.019], [0.013, 1.417, 3.013], [1.996, 2.852, 3.052], [1.998, 4.221, 1.018], [0.0, 0.136, 5.092], [0.016, 1.417, 7.17], [1.998, 2.853, 7.131], [1.997, 4.233, 5.091], [0.001, 5.621, 1.016], [0.006, 7.034, 3.019], [1.998, 8.444, 2.995], [1.998, 9.869, 1.019], [0.057, 5.727, 5.089], [0.005, 7.034, 7.161], [1.997, 8.444, 7.189], [1.997, 9.878, 5.092], [3.992, -0.024, 1.019], [3.98, 1.418, 3.013], [5.992, 2.796, 2.995], [5.993, 4.222, 1.018], [3.994, 0.136, 5.091], [3.98, 1.417, 7.17], [5.993, 2.794, 7.188], [5.993, 4.23, 5.092], [3.995, 5.62, 1.018], [3.99, 7.034, 3.02], [5.993, 8.441, 2.998], [5.993, 9.873, 1.019], [3.938, 5.727, 5.091], [3.99, 7.034, 7.162], [5.993, 8.443, 7.185], [5.992, 9.883, 5.091]]}}, "second_layer": {"material": "Ge0.90625Sn0.09375", "cell": "one special quasirandom structure of 32 atoms", "unstrained_a_by_Vegards_law_A": 5.733, "mean_strain_in_plane_percent": -1.45, "strain_along_growth_axis_percent": 0.89, "mean_tensile_stress_in_plane_GPa": -2.6, "mean_bond_lengths_A": {"Ge–Ge": 2.444, "Ge–Sn": 2.567, "Sn–Sn": 2.69}, "band_gap_eV": {"HSE06": 0.47, "HSE06 with spin–orbit coupling": 0.364}, "HSE06_valleys_above_conduction_edge_eV": {"L": [0.26, 0.24, 0.0, 0.0], "Γ": [0.1], "Δ": [0.43, 0.42, 0.24], "X": [0.59, 0.55, 0.3]}, "splitting_of_top_two_valence_bands_from_its_parents_under_this_strain_eV": 0.105, "small_cells_own_highest_level_above_the_valence_edge_eV": 0.015, "structure_before_relaxing": {"cell_A": [[7.99, 0.0, 0.0], [0.0, 11.3, 0.0], [0.0, 0.0, 8.179]], "symbols": ["Ge", "Ge", "Ge", "Ge", "Ge", "Ge", "Ge", "Ge", "Ge", "Ge", "Ge", "Ge", "Ge", "Ge", "Sn", "Ge", "Ge", "Ge", "Ge", "Ge", "Ge", "Ge", "Ge", "Ge", "Ge", "Ge", "Ge", "Ge", "Ge", "Sn", "Ge", "Sn"], "positions_A": [[0.0, 0.0, 1.022], [0.0, 1.412, 3.067], [1.998, 2.825, 3.067], [1.998, 4.238, 1.022], [0.0, 0.0, 5.112], [0.0, 1.412, 7.157], [1.998, 2.825, 7.157], [1.998, 4.238, 5.112], [0.0, 5.65, 1.022], [0.0, 7.062, 3.067], [1.998, 8.475, 3.067], [1.998, 9.888, 1.022], [0.0, 5.65, 5.112], [0.0, 7.062, 7.157], [1.998, 8.475, 7.157], [1.998, 9.888, 5.112], [3.995, 0.0, 1.022], [3.995, 1.412, 3.067], [5.993, 2.825, 3.067], [5.993, 4.238, 1.022], [3.995, 0.0, 5.112], [3.995, 1.412, 7.157], [5.993, 2.825, 7.157], [5.993, 4.238, 5.112], [3.995, 5.65, 1.022], [3.995, 7.062, 3.067], [5.993, 8.475, 3.067], [5.993, 9.888, 1.022], [3.995, 5.65, 5.112], [3.995, 7.062, 7.157], [5.993, 8.475, 7.157], [5.993, 9.888, 5.112]]}, "structure_after_relaxing": {"cell_A": [[7.99, 0.0, 0.0], [0.0, 11.3, 0.0], [0.0, 0.0, 8.18]], "symbols": ["Ge", "Ge", "Ge", "Ge", "Ge", "Ge", "Ge", "Ge", "Ge", "Ge", "Ge", "Ge", "Ge", "Ge", "Sn", "Ge", "Ge", "Ge", "Ge", "Ge", "Ge", "Ge", "Ge", "Ge", "Ge", "Ge", "Ge", "Ge", "Ge", "Sn", "Ge", "Sn"], "positions_A": [[-0.011, 0.052, 1.056], [-0.003, 1.447, 3.054], [1.979, 2.831, 3.053], [1.979, 4.2, 1.04], [0.062, 0.13, 5.084], [0.015, 1.431, 7.173], [1.997, 2.856, 7.173], [1.98, 4.207, 5.094], [0.001, 5.613, 1.039], [0.013, 7.032, 3.051], [1.994, 8.491, 3.062], [1.988, 9.978, 1.124], [-0.017, 5.637, 5.098], [-0.053, 6.958, 7.177], [1.92, 8.58, 7.149], [1.984, 9.989, 4.999], [4.013, 0.032, 1.042], [3.997, 1.452, 3.054], [6.009, 2.815, 3.067], [6.007, 4.185, 1.054], [3.931, 0.109, 5.095], [3.978, 1.428, 7.172], [5.991, 2.833, 7.157], [6.006, 4.185, 5.08], [3.988, 5.536, 1.125], [3.977, 7.027, 3.045], [5.991, 8.402, 2.983], [6.012, 9.895, 1.048], [4.006, 5.562, 5.003], [4.058, 6.947, 7.169], [6.083, 8.476, 7.259], [6.006, 9.884, 5.104]]}}, "superlattice_before_relaxing": {"cell_A": [[7.99, 0.0, 0.0], [0.0, 11.3, 0.0], [0.0, 0.0, 32.652]], "symbols": ["Mg", "S", "Mg", "S", "Mg", "S", "Mg", "S", "Mg", "S", "Mg", "S", "Mg", "S", "Mg", "Se", "Mg", "S", "Mg", "S", "Mg", "S", "Mg", "Se", "Mg", "S", "Mg", "S", "Mg", "S", "Mg", "Se", "Mg", "S", "Mg", "S", "Mg", "S", "Mg", "S", "Mg", "S", "Mg", "S", "Mg", "S", "Mg", "Se", "Mg", "S", "Mg", "S", "Mg", "S", "Mg", "Se", "Mg", "S", "Mg", "S", "Mg", "S", "Mg", "Se", "Ge", "Ge", "Ge", "Ge", "Ge", "Ge", "Ge", "Ge", "Ge", "Ge", "Ge", "Ge", "Ge", "Ge", "Sn", "Ge", "Ge", "Ge", "Ge", "Ge", "Ge", "Ge", "Ge", "Ge", "Ge", "Ge", "Ge", "Ge", "Ge", "Sn", "Ge", "Sn", "Ge", "Ge", "Ge", "Ge", "Ge", "Ge", "Ge", "Ge", "Ge", "Ge", "Ge", "Ge", "Ge", "Ge", "Sn", "Ge", "Ge", "Ge", "Ge", "Ge", "Ge", "Ge", "Ge", "Ge", "Ge", "Ge", "Ge", "Ge", "Ge", "Sn", "Ge", "Sn"], "positions_A": [[0.004, 11.276, 1.019], [0.013, 1.417, 3.013], [1.996, 2.852, 3.052], [1.998, 4.221, 1.018], [0.0, 0.136, 5.092], [0.016, 1.417, 7.17], [1.998, 2.853, 7.131], [1.997, 4.233, 5.091], [0.001, 5.621, 1.016], [0.006, 7.034, 3.019], [1.998, 8.444, 2.995], [1.998, 9.869, 1.019], [0.057, 5.727, 5.089], [0.005, 7.034, 7.161], [1.997, 8.444, 7.189], [1.997, 9.878, 5.092], [3.992, 11.276, 1.019], [3.98, 1.418, 3.013], [5.992, 2.796, 2.995], [5.993, 4.222, 1.018], [3.994, 0.136, 5.091], [3.98, 1.417, 7.17], [5.993, 2.794, 7.188], [5.993, 4.23, 5.092], [3.995, 5.62, 1.018], [3.99, 7.034, 3.02], [5.993, 8.441, 2.998], [5.993, 9.873, 1.019], [3.938, 5.727, 5.091], [3.99, 7.034, 7.162], [5.993, 8.443, 7.185], [5.992, 9.883, 5.091], [0.004, 11.276, 9.165], [0.013, 1.417, 11.159], [1.996, 2.852, 11.198], [1.998, 4.221, 9.164], [0.0, 0.136, 13.238], [0.016, 1.417, 15.316], [1.998, 2.853, 15.277], [1.997, 4.233, 13.237], [0.001, 5.621, 9.162], [0.006, 7.034, 11.165], [1.998, 8.444, 11.141], [1.998, 9.869, 9.165], [0.057, 5.727, 13.235], [0.005, 7.034, 15.307], [1.997, 8.444, 15.335], [1.997, 9.878, 13.238], [3.992, 11.276, 9.165], [3.98, 1.418, 11.159], [5.992, 2.796, 11.141], [5.993, 4.222, 9.164], [3.994, 0.136, 13.237], [3.98, 1.417, 15.316], [5.993, 2.794, 15.334], [5.993, 4.23, 13.238], [3.995, 5.62, 9.164], [3.99, 7.034, 11.166], [5.993, 8.441, 11.144], [5.993, 9.873, 9.165], [3.938, 5.727, 13.237], [3.99, 7.034, 15.308], [5.993, 8.443, 15.331], [5.992, 9.883, 13.237], [7.979, 0.052, 17.348], [7.987, 1.447, 19.346], [1.979, 2.831, 19.345], [1.979, 4.2, 17.332], [0.062, 0.13, 21.376], [0.015, 1.431, 23.465], [1.997, 2.856, 23.465], [1.98, 4.207, 21.386], [0.001, 5.613, 17.331], [0.013, 7.032, 19.343], [1.994, 8.491, 19.354], [1.988, 9.978, 17.416], [7.973, 5.637, 21.39], [7.937, 6.958, 23.469], [1.92, 8.58, 23.441], [1.984, 9.989, 21.291], [4.013, 0.032, 17.334], [3.997, 1.452, 19.346], [6.009, 2.815, 19.359], [6.007, 4.185, 17.346], [3.931, 0.109, 21.387], [3.978, 1.428, 23.464], [5.991, 2.833, 23.449], [6.006, 4.185, 21.372], [3.988, 5.536, 17.417], [3.977, 7.027, 19.337], [5.991, 8.402, 19.275], [6.012, 9.895, 17.34], [4.006, 5.562, 21.295], [4.058, 6.947, 23.461], [6.083, 8.476, 23.551], [6.006, 9.884, 21.396], [7.979, 0.052, 25.529], [7.987, 1.447, 27.526], [1.979, 2.831, 27.525], [1.979, 4.2, 25.513], [0.062, 0.13, 29.556], [0.015, 1.431, 31.645], [1.997, 2.856, 31.645], [1.98, 4.207, 29.566], [0.001, 5.613, 25.511], [0.013, 7.032, 27.523], [1.994, 8.491, 27.534], [1.988, 9.978, 25.597], [7.973, 5.637, 29.57], [7.937, 6.958, 31.649], [1.92, 8.58, 31.621], [1.984, 9.989, 29.471], [4.013, 0.032, 25.514], [3.997, 1.452, 27.526], [6.009, 2.815, 27.539], [6.007, 4.185, 25.526], [3.931, 0.109, 29.568], [3.978, 1.428, 31.644], [5.991, 2.833, 31.63], [6.006, 4.185, 29.552], [3.988, 5.536, 25.597], [3.977, 7.027, 27.517], [5.991, 8.402, 27.455], [6.012, 9.895, 25.52], [4.006, 5.562, 29.475], [4.058, 6.947, 31.641], [6.083, 8.476, 31.731], [6.006, 9.884, 29.576]]}, "superlattice_after_relaxing": {"cell_A": [[7.99, 0.0, 0.0], [0.0, 11.3, 0.0], [0.0, 0.0, 32.652]], "symbols": ["Mg", "S", "Mg", "S", "Mg", "S", "Mg", "S", "Mg", "S", "Mg", "S", "Mg", "S", "Mg", "Se", "Mg", "S", "Mg", "S", "Mg", "S", "Mg", "Se", "Mg", "S", "Mg", "S", "Mg", "S", "Mg", "Se", "Mg", "S", "Mg", "S", "Mg", "S", "Mg", "S", "Mg", "S", "Mg", "S", "Mg", "S", "Mg", "Se", "Mg", "S", "Mg", "S", "Mg", "S", "Mg", "Se", "Mg", "S", "Mg", "S", "Mg", "S", "Mg", "Se", "Ge", "Ge", "Ge", "Ge", "Ge", "Ge", "Ge", "Ge", "Ge", "Ge", "Ge", "Ge", "Ge", "Ge", "Sn", "Ge", "Ge", "Ge", "Ge", "Ge", "Ge", "Ge", "Ge", "Ge", "Ge", "Ge", "Ge", "Ge", "Ge", "Sn", "Ge", "Sn", "Ge", "Ge", "Ge", "Ge", "Ge", "Ge", "Ge", "Ge", "Ge", "Ge", "Ge", "Ge", "Ge", "Ge", "Sn", "Ge", "Ge", "Ge", "Ge", "Ge", "Ge", "Ge", "Ge", "Ge", "Ge", "Ge", "Ge", "Ge", "Ge", "Sn", "Ge", "Sn"], "positions_A": [[-0.002, 11.197, 1.082], [0.013, 1.181, 3.154], [1.99, 2.574, 3.097], [1.968, 3.964, 1.06], [0.001, -0.157, 5.175], [0.013, 1.176, 7.211], [1.997, 2.599, 7.147], [1.999, 3.979, 5.116], [-0.004, 5.408, 1.076], [0.013, 6.778, 3.097], [1.997, 8.184, 3.009], [1.991, 9.8, 1.163], [0.062, 5.459, 5.149], [0.01, 6.785, 7.2], [1.998, 8.194, 7.218], [2.003, 9.611, 5.118], [4.013, 11.17, 1.066], [3.991, 1.194, 3.125], [6.008, 2.521, 3.013], [6.027, 3.93, 1.003], [3.998, -0.144, 5.157], [3.984, 1.177, 7.204], [5.995, 2.551, 7.195], [5.994, 3.984, 5.095], [4.005, 5.273, 1.269], [3.986, 6.785, 3.17], [5.999, 8.156, 3.0], [6.02, 9.714, 1.074], [3.936, 5.454, 5.2], [3.989, 6.792, 7.229], [5.995, 8.182, 7.195], [5.992, 9.608, 5.093], [0.006, 11.046, 9.198], [0.014, 1.179, 11.186], [1.996, 2.601, 11.159], [1.997, 3.981, 9.156], [-0.003, -0.127, 13.252], [0.009, 1.242, 15.317], [1.995, 2.69, 15.235], [1.994, 3.994, 13.164], [0.004, 5.374, 9.192], [0.008, 6.783, 11.189], [1.997, 8.19, 11.103], [1.998, 9.643, 9.164], [0.055, 5.456, 13.254], [0.005, 6.865, 15.307], [2.0, 8.287, 15.303], [1.996, 9.648, 13.168], [3.99, 11.048, 9.194], [3.981, 1.179, 11.186], [5.994, 2.544, 11.106], [5.994, 3.984, 9.156], [3.997, -0.126, 13.257], [3.982, 1.243, 15.327], [5.991, 2.646, 15.342], [5.995, 3.983, 13.184], [3.993, 5.369, 9.204], [3.987, 6.786, 11.19], [5.993, 8.175, 11.093], [5.994, 9.641, 9.148], [3.938, 5.446, 13.238], [3.985, 6.857, 15.273], [5.986, 8.275, 15.276], [5.992, 9.645, 13.146], [7.996, 0.077, 17.433], [7.996, 1.725, 19.265], [1.983, 3.136, 19.327], [1.998, 4.351, 17.222], [0.052, 0.421, 21.323], [0.014, 1.71, 23.423], [1.998, 3.132, 23.461], [1.974, 4.471, 21.384], [0.018, 5.743, 17.441], [0.015, 7.327, 19.333], [1.989, 8.787, 19.361], [2.001, 9.987, 17.24], [7.964, 5.897, 21.36], [7.934, 7.229, 23.435], [1.921, 8.849, 23.434], [1.974, 10.279, 21.293], [3.984, 0.095, 17.457], [3.983, 1.733, 19.314], [6.001, 3.105, 19.329], [5.987, 4.386, 17.263], [3.934, 0.381, 21.357], [3.976, 1.702, 23.432], [5.987, 3.106, 23.455], [6.009, 4.426, 21.37], [3.972, 5.759, 17.408], [3.972, 7.335, 19.286], [5.992, 8.697, 19.265], [5.983, 10.004, 17.205], [4.011, 5.807, 21.216], [4.058, 7.208, 23.391], [6.079, 8.745, 23.554], [6.009, 10.155, 21.399], [7.98, 0.323, 25.478], [7.987, 1.714, 27.475], [1.978, 3.105, 27.524], [1.978, 4.475, 25.509], [0.063, 0.404, 29.503], [0.02, 1.53, 31.667], [1.998, 2.951, 31.497], [1.982, 4.515, 29.557], [0.001, 5.888, 25.477], [0.012, 7.303, 27.485], [1.993, 8.756, 27.536], [1.989, 10.248, 25.595], [7.974, 5.947, 29.544], [7.942, 7.063, 31.729], [1.953, 8.652, 31.516], [1.988, 10.265, 29.481], [4.01, 0.305, 25.473], [3.997, 1.727, 27.475], [6.009, 3.09, 27.536], [6.004, 4.464, 25.522], [3.928, 0.397, 29.511], [3.977, 1.531, 31.673], [5.993, 2.909, 31.45], [6.002, 4.497, 29.537], [3.986, 5.817, 25.554], [3.978, 7.304, 27.484], [5.993, 8.677, 27.464], [6.009, 10.17, 25.522], [4.003, 5.884, 29.471], [4.062, 6.976, 31.819], [6.063, 8.555, 31.638], [5.998, 10.164, 29.597]]}, "run_times": ["r²SCAN+rVV10 relaxation of a strained layer in VASP, 2 runs (32 atoms): 1,775 to 5,218 s each on 16 vCPUs (AMD EPYC).", "r²SCAN and HSE06 levels of a strained layer in VASP, 2 runs (32 atoms): 1,023 to 3,735 s each on 16 vCPUs (AMD EPYC, Intel Xeon).", "r²SCAN levels of a strained layer, without and with spin–orbit coupling, in VASP, 2 runs (32 atoms): 415 to 1,237 s each on 16 vCPUs (AMD EPYC, Intel Xeon).", "r²SCAN relaxation of the superlattice in VASP (128 atoms): 3,340 s on 60 vCPUs (AMD EPYC)."]}